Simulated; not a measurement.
{"formula": "HoRuGa3", "space_group": "Pm-3m", "property": "electric field gradients and quadrupole couplings", "method": {"name": "r²SCAN", "program": "our DFT code", "known_error": "In our tests on 74 crystals, 83 quadrupole couplings of various elements lay typically 10% from the measured ones, and within 25% four times in five, though small ones can be far off."}, "notes": ["The gradients are for atoms at rest. Vzz is the tensor's principal value of largest size. A coupling is the size of eQVzz/h, for the isotope's tabulated quadrupole moment Q (Stone, IAEA, INDC(NDS)-0833, 2021). A site's number counts its element's sites in the structure's order.", "In our tests on five metals of lanthanides with 4f in the core, each relaxed in both codes, our DFT code's and VASP's gradients at atoms other than the lanthanide and Pt differed by up to a quarter, and small ones and their asymmetries by more.", "Any hyperfine field from the 4f moments of Ho is left out.", "The remaining notes are on the crystal's structure and ground state.", "Ho is calculated as trivalent, with its 4f electrons held in the core, so their moment and levels are left out. Its PAW file is pslibrary's, regenerated with an added f projector that was set by agreement with VASP."], "caution": "Some of these results are doubtful; see the notes after them.", "structure": {"cell": {"a": 6.358}, "sites": [["Ho", "3c", 0, 0.5, 0.5], ["Ru", "3d", 0.5, 0, 0], ["Ga", "1b", 0.5, 0.5, 0.5], ["Ga", "8g", 0.2107, 0.2107, 0.2107]], "relaxed_in": "r²SCAN", "starting_structure": "a calculated one from the Materials Project"}, "values": {"sites": {"Ho": {"Vzz_1e21_V_per_m2": null}, "Ru": {"Vzz_1e21_V_per_m2": 2.96, "asymmetry": 0.0, "isotope": "101Ru", "quadrupole_coupling_size_MHz": 32.9, "highest_NQR_line_MHz": 9.88}, "Ga1": {"Vzz_1e21_V_per_m2": 0.0}, "Ga2": {"Vzz_1e21_V_per_m2": 11.1, "asymmetry": 0.0, "Vzz_axis": "along ⟨111⟩", "isotope": "69Ga", "quadrupole_coupling_size_MHz": 45.8, "highest_NQR_line_MHz": 22.9}}}, "ground_state": {"method": "r²SCAN", "program": "our DFT code", "energy_above_hull_meV_per_atom": 0, "magnetic_order_without_4f_moments": "none"}, "notes_on_the_results": {"notes": ["In 10²¹ V/m², Vzz comes out as +17.9 (asymmetry 0.00) at Ho. That isn't given as a value, since the 4f electrons are frozen as a round shell, which leaves out their own gradient.", "By Löwdin's projections, Ga2's p orbital along the axis of Vzz holds 0.60 electrons, and the two across it 0.78 each on average. These counts move charge from anions to cations, so they compare only between sites with like neighbours, and to about 0.03 electron. In our tests an imbalance of under 0.2 electron followed the gradient poorly.", "At Ru, a coarser mesh of k-points may change the gradient by up to a quarter, or by 0.04 × 10²¹ V/m² where it is small."]}, "run_times": {"this_property": ["Our DFT code, r²SCAN single point with electric field gradients, 2 runs (15 atoms): 19 s (500 k-points) and 24 s (686 k-points) on 4 vCPUs (AMD EPYC).", "Our DFT code, r²SCAN single point (15 atoms, 500 k-points): 28 s on 4 vCPUs (AMD EPYC).", "Together these used 4.7 vCPU-minutes."]}}